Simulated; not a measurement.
{"formula": "KTaI6", "space_group": "F-43m", "property": "orbital make-up of the electronic states", "method": {"name": "r²SCAN+rVV10, with Löwdin's projections of the states", "program": "our DFT code", "known_error": "In our tests on 61 crystals, our DFT code and VASP agreed within 0.05 eV on a centre and 1 point on a share nine times in ten, but another choice of orbitals often changes a share by 10 to 60% of itself, and typically moves a centre by 0.1 eV, or by 0.3 for an early metal's d and 0.7 for a metal's p."}, "notes": ["Our DFT code projects the states on free atoms' orbitals, made orthogonal by Löwdin's method, and our own script averages over energy, so counts and shares are approximate.", "A shell's centre is the mean energy of the middle 80% of its filled states, over all its element's atoms, and its marks are the means around their 10% and 90% points. Its count includes its share of the bonds, so a formally empty shell has one too.", "Energies are from the valence-band top, and states are counted down to −17 eV. A shell may have gaps between its marks, so its centre is a mean and needn't be a level. Weight in a distant band can pull a mark far out, and the centre too.", "The shares of the highest filled and the lowest empty state are means over any states that are degenerate with them. Those within 0.3 eV can differ, since a flatter band nearby can outweigh that state.", "The rest of the states lies in shells that aren't named, such as most elements' outer s, or in no orbital, as between the atoms. Most metals' empty p shells aren't projected on, so their neighbours' counts and shares take in part of that weight.", "These states are calculated without spin–orbit coupling, which would split I 5p and Ta 5d.", "The remaining notes are on the crystal's structure and ground state.", "With spin–orbit coupling a gap in r²SCAN+rVV10 is usually too narrow, so it needn't be nearer the real one than the gap without."], "caution": "The crystal's structure or ground state is in some doubt; see the notes after the results.", "values": {"filled_shells": {"K 3p": {"electrons_per_atom": 6.0, "centre_eV": -13.79, "lower_mark_eV": -13.8, "upper_mark_eV": -13.7}, "Ta 5d": {"electrons_per_atom": 3.6, "centre_eV": null, "lower_mark_eV": null, "upper_mark_eV": -2.2}, "I 5p": {"electrons_per_atom": 5.3, "centre_eV": -1.85, "lower_mark_eV": -3.5, "upper_mark_eV": -0.5}}, "shares_within_0.3_eV_of_the_valence_band_top_percent": {"I 5p": 99}, "shares_within_0.3_eV_of_the_conduction_band_bottom_percent": {"Ta 5d": 71, "I 5p": 25, "the rest": 4}, "shares_of_the_highest_filled_state_percent": {"I 5p": 100}, "shares_of_the_lowest_empty_state_percent": {"Ta 5d": 75, "I 5p": 19, "the rest": 6}}, "structure": {"cell": {"a": 11.261}, "sites": [["K", "4a", 0, 0, 0], ["Ta", "4c", 0.25, 0.25, 0.25], ["I", "24g", 0.0058, 0.25, 0.25]], "relaxed_in": "r²SCAN+rVV10", "starting_structure": "a calculated one, made by putting other elements into a structure from the Materials Project or the Crystallography Open Database and relaxing it with the learned potential PET-OMat"}, "ground_state": {"method": "r²SCAN+rVV10", "program": "our DFT code", "energy_above_hull_meV_per_atom": 60, "magnetic_order": "none"}, "notes_on_the_results": {"notes": ["Part of Ta 5d lies far down, among the s bands, which pull its lower mark down to −7.7 eV, and can pull its centre too, which comes out at −3.08 eV, so neither is given as a value.", "The highest energy at which K 3p holds most of the states is −13.72 eV, and the next band begins 0.80 eV above that.", "The remaining notes are on the crystal's structure and ground state.", "The crystal's relaxation began in space group R3m with 8 atoms in the primitive cell, and ended within 0.03 Å of the higher symmetry of space group F-43m.", "Another structure of this formula, one built by analogy with a form of CsTaI₆, in space group C2/c, lies 44 meV per atom below the crystal.", "At its size, the gap in r²SCAN+rVV10 is typically 20 to 40% too narrow, by our tests, and can be under half the real one."]}, "run_times": {"this_property": ["Our DFT code, r²SCAN+rVV10 single point with density of states (8 atoms, 4×4×4 k-mesh, 9×9×9 k-mesh for the density of states): 35 s on 16 vCPUs (Intel Xeon)."]}}